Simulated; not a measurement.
{"formula": "C15H24Cl2FeN24O8", "space_group": "R3", "property": "electric field gradients and quadrupole couplings", "method": {"name": "r²SCAN+rVV10", "program": "dft", "known_error": "In our tests on 74 crystals, 83 quadrupole couplings of various elements lay typically 10% from the measured ones, and within 25% four times in five, though small ones can be far off."}, "notes": ["The gradients are for atoms at rest. Vzz is the tensor's principal value of largest size. A coupling is the size of eQVzz/h, for the isotope's tabulated quadrupole moment Q (Stone, IAEA, INDC(NDS)-0833, 2021). A site's number counts its element's sites in the structure's order.", "Our tests had no ²H, and no ¹⁴N in a molecule. Where water or a CH₃, NH₃ or NH₄ group turns, a measured coupling is an average, and can be far smaller.", "The remaining notes are on the crystal's structure and ground state.", "The gap in r²SCAN+rVV10 is typically 20 to 30% too narrow, by our tests."], "caution": "Some of these results are doubtful; see the notes after them.", "structure": {"cell": {"a": 11.263, "c": 19.298}, "sites": [["Fe", "3a", 0, 0, 0.0047], ["C", "9b", 0.0405, 0.7534, 0.4824], ["C", "9b", 0.0531, 0.5412, 0.6085], ["C", "9b", 0.1395, 0.3631, 0.2019], ["C", "9b", 0.1336, 0.3836, 0.731], ["C", "9b", 0.1946, 0.1426, 0.51], ["O", "3a", 0, 0, 0.2542], ["O", "3a", 0, 0, 0.7781], ["O", "9b", 0.0307, 0.1341, 0.3547], ["O", "9b", 0.1312, 0.1089, 0.6776], ["N", "9b", 0.0014, 0.3775, 0.4484], ["N", "9b", 0.0172, 0.8658, 0.9474], ["N", "9b", 0.0559, 0.2791, 0.1444], ["N", "9b", 0.0742, 0.6845, 0.5362], ["N", "9b", 0.0812, 0.1898, 0.1148], ["N", "9b", 0.1053, 0.7557, 0.8929], ["N", "9b", 0.1446, 0.0068, 0.0634], ["N", "9b", 0.1932, 0.7411, 0.5678], ["H", "9b", 0.0122, 0.4992, 0.3626], ["H", "9b", 0.01, 0.4495, 0.6394], ["H", "9b", 0.0395, 0.5161, 0.9068], ["H", "9b", 0.0209, 0.6744, 0.1072], ["H", "9b", 0.0326, 0.5292, 0.13], ["H", "9b", 0.0845, 0.4109, 0.2238], ["H", "9b", 0.1364, 0.0725, 0.4681], ["H", "9b", 0.1261, 0.1239, 0.5538], ["Cl", "3a", 0, 0, 0.3286], ["Cl", "3a", 0, 0, 0.7036]], "relaxed_in": "r²SCAN+rVV10", "starting_structure": "a measured one from the Crystallography Open Database"}, "values": {"sites": {"Fe": {"Vzz_1e21_V_per_m2": -0.44, "asymmetry": 0.0}, "C1": {"Vzz_1e21_V_per_m2": 4.24, "asymmetry": 0.33}, "C2": {"Vzz_1e21_V_per_m2": -2.32, "asymmetry": 0.33}, "C3": {"Vzz_1e21_V_per_m2": 4.22, "asymmetry": 0.32}, "C4": {"Vzz_1e21_V_per_m2": -2.32, "asymmetry": 0.22}, "C5": {"Vzz_1e21_V_per_m2": -1.23, "asymmetry": 0.98}, "O1": {"Vzz_1e21_V_per_m2": 19.3, "asymmetry": 0.0, "isotope": "17O", "quadrupole_coupling_size_MHz": 11.9, "highest_NQR_line_MHz": 3.58}, "O2": {"Vzz_1e21_V_per_m2": 19.4, "asymmetry": 0.0, "isotope": "17O", "quadrupole_coupling_size_MHz": 12.0, "highest_NQR_line_MHz": 3.6}, "O3": {"Vzz_1e21_V_per_m2": 19.9, "asymmetry": 0.01, "isotope": "17O", "quadrupole_coupling_size_MHz": 12.3, "highest_NQR_line_MHz": 3.69}, "O4": {"Vzz_1e21_V_per_m2": 19.9, "asymmetry": 0.02, "isotope": "17O", "quadrupole_coupling_size_MHz": 12.3, "highest_NQR_line_MHz": 3.7}, "N1": {"Vzz_1e21_V_per_m2": -9.6, "asymmetry": 0.46, "isotope": "14N", "quadrupole_coupling_size_MHz": 4.75, "highest_NQR_line_MHz": 4.1}, "N2": {"Vzz_1e21_V_per_m2": -5.86, "asymmetry": 0.86, "isotope": "14N", "quadrupole_coupling_size_MHz": 2.9, "highest_NQR_line_MHz": 2.8}, "N3": {"Vzz_1e21_V_per_m2": -5.18, "asymmetry": 0.88, "isotope": "14N", "quadrupole_coupling_size_MHz": 2.56, "highest_NQR_line_MHz": 2.48}, "N4": {"Vzz_1e21_V_per_m2": -5.24, "asymmetry": 0.91, "isotope": "14N", "quadrupole_coupling_size_MHz": 2.59, "highest_NQR_line_MHz": 2.53}, "N5": {"Vzz_1e21_V_per_m2": -8.74, "asymmetry": 0.65, "isotope": "14N", "quadrupole_coupling_size_MHz": 4.32, "highest_NQR_line_MHz": 3.94}, "N6": {"Vzz_1e21_V_per_m2": -9.7, "asymmetry": 0.43, "isotope": "14N", "quadrupole_coupling_size_MHz": 4.79, "highest_NQR_line_MHz": 4.11}, "N7": {"Vzz_1e21_V_per_m2": -5.8, "asymmetry": 0.85, "isotope": "14N", "quadrupole_coupling_size_MHz": 2.87, "highest_NQR_line_MHz": 2.76}, "N8": {"Vzz_1e21_V_per_m2": -8.43, "asymmetry": 0.72, "isotope": "14N", "quadrupole_coupling_size_MHz": 4.17, "highest_NQR_line_MHz": 3.87}, "H1": {"Vzz_1e21_V_per_m2": 2.79, "asymmetry": 0.07, "isotope": "2H", "quadrupole_coupling_size_MHz": 0.193, "highest_NQR_line_MHz": 0.148}, "H2": {"Vzz_1e21_V_per_m2": 2.9, "asymmetry": 0.08, "isotope": "2H", "quadrupole_coupling_size_MHz": 0.2, "highest_NQR_line_MHz": 0.154}, "H3": {"Vzz_1e21_V_per_m2": 2.61, "asymmetry": 0.07, "isotope": "2H", "quadrupole_coupling_size_MHz": 0.18, "highest_NQR_line_MHz": 0.138}, "H4": {"Vzz_1e21_V_per_m2": 2.73, "asymmetry": 0.09, "isotope": "2H", "quadrupole_coupling_size_MHz": 0.189, "highest_NQR_line_MHz": 0.145}, "H5": {"Vzz_1e21_V_per_m2": 2.64, "asymmetry": 0.06, "isotope": "2H", "quadrupole_coupling_size_MHz": 0.182, "highest_NQR_line_MHz": 0.139}, "H6": {"Vzz_1e21_V_per_m2": 2.71, "asymmetry": 0.06, "isotope": "2H", "quadrupole_coupling_size_MHz": 0.187, "highest_NQR_line_MHz": 0.143}, "H7": {"Vzz_1e21_V_per_m2": 2.66, "asymmetry": 0.04, "isotope": "2H", "quadrupole_coupling_size_MHz": 0.184, "highest_NQR_line_MHz": 0.139}, "H8": {"Vzz_1e21_V_per_m2": 2.67, "asymmetry": 0.04, "isotope": "2H", "quadrupole_coupling_size_MHz": 0.185, "highest_NQR_line_MHz": 0.141}, "Cl1": {"Vzz_1e21_V_per_m2": -0.93, "asymmetry": 0.0, "Vzz_axis": "along c (towards a neighbouring O)", "isotope": "35Cl", "quadrupole_coupling_size_MHz": 1.83, "highest_NQR_line_MHz": 0.915}, "Cl2": {"Vzz_1e21_V_per_m2": -0.86, "asymmetry": 0.0, "Vzz_axis": "along c (towards a neighbouring O)", "isotope": "35Cl", "quadrupole_coupling_size_MHz": 1.71, "highest_NQR_line_MHz": 0.853}}}, "ground_state": {"method": "r²SCAN+rVV10", "program": "dft", "energy_above_hull_meV_per_atom": 527, "magnetic_order": "none"}, "notes_on_the_results": {"notes": ["By Löwdin's projections, Cl1's p orbital along the axis of Vzz holds 1.01 electrons, and the two across it 1.01 each on average; Cl2's p orbital along the axis of Vzz holds 1.00 electrons, and the two across it 1.01 each on average. These counts move charge from anions to cations, so they compare only between sites with like neighbours, and to about 0.03 electron. In our tests an imbalance of under 0.2 electron followed the gradient poorly.", "Where the asymmetry is near 1, Vzz's sign and axis say little.", "The remaining notes are on the crystal's structure and ground state.", "Its volume ends 8% smaller than in the measured structure from which it began.", "An atom of Fe has a shortest bond of 1.95 Å, against 2.20 in the starting structure. So it may have ended in a lower spin state than the real crystal's, and then the structure, moments and gap aren't the real one's."]}, "run_times": {"this_property": ["r²SCAN+rVV10 single point with electric field gradients (74 atoms, 4×4×4 k-mesh): 27 s on 16 vCPUs (AMD EPYC).", "r²SCAN+rVV10 single point (74 atoms, 4×4×4 k-mesh): 42 s on 16 vCPUs (AMD EPYC).", "Together these used 18 vCPU-minutes."]}}